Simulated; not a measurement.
{"formula": "Ba2ScO4", "space_group": "I4/mmm", "property": "relaxed structure and formation energy", "method": {"name": "r²SCAN", "program": "dft", "known_error": "On oxides and halides in our tests, it missed measured formation enthalpies by 0.07 eV per atom and volumes by 1% on average. Its competing phases and elements may have used any of our builds. Put on one zero, their energies agreed within 0.13 meV per atom in nine of ten, but about one magnetic run in fifty ended in another state."}, "notes": ["A learned potential took the relaxation's first steps, and DFT finished it. No distortion of lower symmetry was looked for, except any that an order of spins or orbitals brings, so the crystal may be unstable against one.", "The hull is built from a list of measured and predicted phases of these elements, in the same method. Most of those were relaxed by a learned potential and then loosely by DFT, which in a few left the potential's cell as it was.", "In our tests the cohesive energies of 22 transition metals missed by 0.4 eV per atom on average, and a compound carries its elements' errors in proportion.", "The states at the Fermi level are averaged over about 0.1 eV.", "A label such as O1 counts that element's sites, in the structure's order.", "The formation energy is relative to bcc Ba, hcp Sc (ferromagnetic in r²SCAN, unlike the real metal; the moments lower that metal by about 40 meV per Sc atom) and O₂ molecules.", "Our list of phases has no other structure of this formula, so none was compared.", "r²SCAN can give a metal moments that are too large, or that the real one lacks, and can choose the wrong order."], "caution": "Some of these results are doubtful; see the notes after them.", "structure": {"cell": {"a": 4.175, "c": 13.335}, "sites": [["Ba", "4e", 0, 0, 0.3579], ["Sc", "2a", 0, 0, 0], ["O", "4c", 0, 0.5, 0], ["O", "4e", 0, 0, 0.1591]], "relaxed_in": "r²SCAN", "before_relaxation": {"source": "a calculated one from the Open Quantum Materials Database", "space_group": "I4/mmm", "cell": {"a": 4.164, "c": 13.422}, "sites": [["Ba", "4e", 0, 0, 0.3572], ["Sc", "2a", 0, 0, 0], ["O", "4c", 0, 0.5, 0], ["O", "4e", 0, 0, 0.1597]]}}, "values": {"formation_energy_eV_per_atom": -3.002, "energy_above_hull_meV_per_atom": 57, "cohesive_energy_eV_per_atom": 5.78, "band_gap_eV": 0.0, "states_at_fermi_level_per_eV_per_atom": 0.62, "unenhanced_sommerfeld_coefficient_mJ_per_K2_per_mol_of_atoms": 1.47, "density_g_per_cm3": 5.48, "volume_Å3_per_atom": 16.61, "magnetic_order": "ferromagnetic", "kind_of_order_is_decided_in_this_method": true, "net_moment_μB_per_formula_unit": 1.0, "dimensions_of_bonding": 3, "is_polar": false, "nearest_neighbours_Å": {"Sc–O": 2.09, "Ba–O": 2.65}, "neighbours": {"Ba": "9 O (1 at 2.65, 4 at 2.82 and 4 at 2.96 Å)", "Sc": "6 O (4 at 2.09 and 2 at 2.12 Å) [ScO₆ octahedron]", "O1": "2 Sc at 2.09 Å (180° apart) and 4 Ba at 2.82 Å", "O2": "1 Sc at 2.12 Å and 5 Ba (1 at 2.65 and 4 at 2.96 Å)"}, "shortest_distances_of_other_pairs_Å": {"Ba–Sc": 3.51, "Ba–Ba": 3.79}, "lowest_mixture_of_other_formulas": [{"formula": "Ba3Sc2O6", "space_group": "I4/mmm", "share_of_atoms": 0.786, "formation_energy_eV_per_atom": -3.325, "structure_is_from": "OQMD"}, {"formula": "BaO2", "space_group": "I4/mmm", "share_of_atoms": 0.214, "formation_energy_eV_per_atom": -2.087, "structure_is_from": "the Materials Project"}], "energy_above_that_mixture_meV_per_atom": 57}, "notes_on_the_results": {"notes": ["Through its 9 O, Ba shares faces with 5 Ba and 4 Sc, edges with 4 Ba, and corners with 8 Ba and 1 Sc. Through its 6 O, Sc shares faces with 8 Ba, and corners with 2 Ba and 4 Sc (Sc–O–Sc 180°).", "The relaxed crystal is itself among the listed phases, one from OQMD.", "The crystal's carriers and moments are those of holes in its anions' p bands. A functional without exact exchange spreads such holes too far, and so can a hybrid on the same symmetric structure. A real crystal would probably trap them, on single anions or in bonds between two, and not be a magnetic metal."]}, "run_times": {"relaxation_and_ground_state": ["The learned potential PET-MAD, first guess at the structure, which DFT may not use (7 atoms): 16 s on 4 vCPUs (Intel Xeon).", "r²SCAN single point, 13 runs: from 6 s (7 atoms, 243 k-points, light settings) to 25 s (14 atoms, 128 k-points, spin-polarised, light settings) on 4 vCPUs (AMD EPYC), summing to 3.2 min.", "r²SCAN single point, 4 runs (14 atoms, spin-polarised): from 10 s (128 k-points, light settings) to 11 s (392 k-points) on 16 vCPUs (AMD EPYC), summing to 42 s.", "r²SCAN relaxation (7 atoms, 400 k-points, spin-polarised, 6 steps): 9 s on 16 vCPUs (AMD EPYC).", "r²SCAN single point (14 atoms, 128 k-points, spin-polarised, light settings): 25 s on 4 vCPUs (AMD EPYC).", "r²SCAN single point with band energies (7 atoms, 784 k-points, bands at 172 k-points, spin-polarised): 14 s on 16 vCPUs (AMD EPYC).", "r²SCAN single point with band energies (7 atoms, 784 k-points, bands at 3 k-points, spin-polarised): 19 s on 4 vCPUs (AMD EPYC).", "Together these used 34 vCPU-minutes."]}}